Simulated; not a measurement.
{"material": "amorphous Hf₄₂Ti₃₁Ta₂₇ oxide", "nominal_atomic_percent": {"Hf": 13.4, "O": 68.1, "Ta": 8.61, "Ti": 9.89}, "how_its_cells_were_made": "The learned potential PET-MAD-S 1.6 cooled 6 melts of about 98 atoms (starting temperature 4400 to 4500 K) at 97 to 290 K/ps, with its pressure corrected to DFT's, to 45% of their starting temperature, and then to 300 K in a few ps. VASP, in r²SCAN+rVV10 without spin, then relaxed each glass's atoms and volume at 0 K. Springs kept the hot anions from pairing. So fast a quench leaves more disorder than a real glass has, and the composition may really crystallise or unmix.", "cell": "Number 3 of 6. One cell's values scatter about the glass's.", "atoms_in_the_cell": {"Hf": 13, "O": 69, "Ta": 10, "Ti": 9}, "structure": {"method": "A learned potential's quench, last relaxed in r²SCAN+rVV10 by our DFT code.", "cubic_cell_side_angstrom": 10.8, "positions_angstrom": {"Hf": [[8.03, 2.7, 3.55], [5.04, 1.09, 1.39], [10.06, 3.37, 8.67], [5.55, 0.78, 4.5], [3.19, 10.72, 7.5], [8.13, 0.07, 6.87], [5.85, 8.66, 1.76], [1.31, 5.49, 6.93], [6.78, 3.19, 6.65], [2.03, 1.27, 2.84], [9.64, 7.58, 7.84], [1.32, 6.77, 9.77], [9.43, 8.58, 0.68]], "O": [[8.46, 1.73, 9.91], [5.61, 7.24, 9.41], [1.61, 9.95, 3.06], [0.31, 0.95, 3.83], [7.27, 9.61, 8.28], [7.9, 4.09, 5.24], [1.95, 2.16, 5.1], [8.5, 8.27, 6.19], [9.68, 10.7, 5.33], [0.74, 5.33, 4.9], [0.17, 3.44, 6.74], [3.91, 8.26, 1.78], [2.97, 6.58, 6.38], [2.84, 0.13, 1.12], [5.5, 10.18, 0.25], [6.71, 6.31, 4.71], [2.07, 3.43, 2.53], [3.37, 1.8, 7.95], [3.57, 4.33, 5.03], [5.15, 2.58, 5.61], [3.96, 1.46, 3.14], [3.93, 1.87, 10.56], [7.45, 1.6, 5.28], [5.51, 10.27, 2.85], [9.89, 2.88, 4.56], [0.3, 5.02, 8.78], [10.53, 4.71, 2.43], [0.04, 8.02, 4.38], [4.53, 9.69, 8.51], [6.64, 10.09, 5.48], [10.12, 7.58, 9.88], [5.44, 3.38, 8.57], [2.77, 3.97, 7.31], [7.18, 8.26, 3.32], [2.03, 3.26, 10.19], [9.08, 6.93, 1.91], [7.46, 4.36, 2.47], [0.87, 7.35, 7.78], [5.79, 5.19, 6.98], [9.01, 1.74, 2.05], [7.42, 8.65, 0.29], [2.83, 5.64, 8.98], [4.33, 6.41, 3.87], [6.99, 1.49, 7.82], [2.01, 6.27, 2.86], [4.66, 4.2, 2.3], [9.75, 9.68, 7.94], [4.55, 4.78, 10.55], [5.36, 7.88, 6.24], [9.73, 1.4, 7.34], [0.5, 8.02, 1.71], [6.23, 6.45, 1.62], [6.21, 2.6, 0.46], [1.92, 10.64, 9.22], [0.89, 1.71, 1.12], [3.91, 0.4, 5.74], [10.1, 10.42, 10.73], [7.12, 4.68, 10.24], [7.93, 6.65, 8.4], [6.4, 1.81, 2.91], [9.23, 6.02, 4.13], [9.37, 9.75, 2.48], [10.09, 3.44, 0.01], [2.17, 8.39, 10.54], [0.31, 1.67, 9.41], [1.27, 5.54, 0.52], [8.12, 3.81, 8.17], [1.19, 0.22, 6.8], [9.85, 5.83, 6.76]], "Ta": [[10.59, 9.79, 3.81], [0.09, 1.68, 5.66], [0.13, 6.54, 3.04], [4.61, 6.18, 5.71], [3.52, 3.85, 9.2], [6.95, 8.21, 5.26], [9.8, 1.46, 0.42], [7.62, 6.19, 2.98], [3.22, 4.86, 3.27], [6.01, 9.08, 9.46]], "Ti": [[2.33, 8.96, 1.42], [6.95, 2.79, 9.56], [6.53, 5.73, 8.76], [5.88, 4.6, 0.95], [2.2, 1.29, 10.44], [0.74, 3.99, 1.12], [9.76, 4.72, 5.36], [0.2, 0.1, 8.4], [3.39, 2.62, 6.14]]}}, "density": {"method": "The volume that VASP's r²SCAN+rVV10 gave after the learned potential's quench.", "known_error": "It was 4% from the measured density (root mean square) in 45 oxide glasses and dense films.", "g_per_cm3": 7.47}, "thermal_conductivity": {"method": "Calculated by the harmonic theory of Allen and Feldman, in r²SCAN+rVV10 without spin, by our plane-wave PAW DFT code. That relaxed the cell's atoms again at its volume, to 0.003 eV/Å, and found its force constants by perturbation theory, at 500 eV and Γ. They were interpolated to 4×4×4 wavevectors, with the long-ranged forces of the Born charges. A mode's diffusivity sums its couplings to the others by the heat flux, and we gave that sum's delta function a Gaussian's standard deviation of 1.1 meV, which is four spacings of the lower half of the modes. The modes have Bose–Einstein statistics, and the structure is frozen at every temperature. Anharmonicity, the long free paths of sound waves, any electrons' heat and a film's interfaces are left out.", "known_error": "It usually reads low, and it failed its check on films. For about 55 bulk oxide glasses at room temperature, it gave a median 0.8 of the measured value, and 0.65 to 1.1 for eight in ten. About a quarter of those were measured as diffusivities, which we multiplied by our own heat capacities. For 19 oxide and nitride films the median was 0.8 too, but that range was 0.5 to 1.6, and it predicted the changes between one laboratory's films no better than assuming none. In–Zn and In–Ga–Zn oxides read 0.45 to 0.75, and no oxide of Hf or Zr could be checked. Other temperatures are nearly unchecked, and the cold values can be much lower still, as Si₃N₄'s was at 100 K.", "cautions": ["Some of these results are doubtful; see the notes after them."], "at_300_k_w_per_m_k": 0.819, "along_x_y_and_z_at_300_k_w_per_m_k": [0.821, 0.777, 0.857], "by_temperature_w_per_m_k": {"100 K": 0.394, "150 K": 0.546, "200 K": 0.664, "250 K": 0.753, "300 K": 0.819, "400 K": 0.904, "500 K": 0.953, "600 K": 0.983}, "notes_on_the_results": {"cautions": ["In this cell, some interpolated modes away from Γ are imaginary, and are left out."]}}, "dielectric_response": {"method": "Perturbation theory in r²SCAN+rVV10 by our DFT code, on a shifted 2×2×2 mesh, with the ions' part from the harmonic modes at Γ. One soft mode can dominate that part in a cell.", "known_error": "These weren't themselves checked against measurements. In 356 oxide cells both constants were a median 2% above those of a method in VASP, whose static constant erred by about 25% against measured oxides. That one was 1.6 to 1.8 times too high for five of nine films with much La or Zr, and only 0.4 to 0.6 of the four highest measured constants, those of Nb₂O₅, SrTa₂O₆, LaLuO₃ and a bismuth borate.", "electronic_dielectric_constant": 4.63, "static_dielectric_constant": 20.9, "mean_born_charges_e": {"Hf": 5.33, "O": -2.49, "Ta": 5.91, "Ti": 4.83}}, "notes_on_the_results": {"remarks": ["1 of the 6 melts showed Bragg peaks at first, and ended amorphous only when cooled again, faster."]}, "run_times": ["r²SCAN+rVV10 relaxation, perturbation theory with a field and Allen–Feldman sums in our DFT code (101 atoms): 750 s on 16 vCPUs (AMD EPYC)."]}